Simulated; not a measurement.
{"formula": "RbMg4BiSb2", "space_group": "P4/mmm", "property": "spin–orbit splittings at the band edges", "method": {"name": "r²SCAN with spin–orbit coupling", "program": "dft", "known_error": "In our tests on 11 semiconductors with no atom heavier than tellurium, r²SCAN's split-off energies were typically 5% under the measured ones (in Carrier and Wei, arXiv:cond-mat/0403409), while its gaps are usually too narrow, and its spin splittings have had only one test against measurement (Sakano et al., arXiv:1205.3005)."}, "notes": ["The bands, and so the gap, were made self-consistent with spin–orbit coupling, with no atom moved.", "The crystal has an inversion, which with time reversal keeps every level twofold, so no band's spins are split.", "Coordinates of k are in the reciprocal axes of the conventional cell.", "The remaining notes are on the crystal's structure and ground state.", "Without spin–orbit coupling, the gap in r²SCAN+rVV10 of a compound of Pb, Bi or Po can be far wider than the real one, as it is in PbTe and Bi₂Te₃.", "With spin–orbit coupling a gap in r²SCAN+rVV10 is usually too narrow, so it needn't be nearer the real one than the gap without."], "structure": {"cell": {"a": 4.726, "c": 11.241}, "sites": [["Rb", "1a", 0, 0, 0], ["Mg", "4i", 0, 0.5, 0.3332], ["Bi", "1b", 0, 0, 0.5], ["Sb", "2h", 0.5, 0.5, 0.1963]], "relaxed_in": "r²SCAN+rVV10", "starting_structure": "a calculated one from the Open Quantum Materials Database"}, "values": {"r²SCAN_gap_without_the_coupling_eV": 0.88, "r²SCAN_gap_with_the_coupling_eV": 0.69, "valence_top_at": "near k = (0.08, 0, 0)", "conduction_bottom_at": "M", "valence_spin_splitting_meV": 0, "valence_spin_splitting_coefficient_α_eV_Å": 0, "conduction_spin_splitting_meV": 0, "conduction_spin_splitting_coefficient_α_eV_Å": 0}, "ground_state": {"method": "r²SCAN+rVV10", "program": "dft", "energy_above_hull_meV_per_atom": 19, "magnetic_order": "none"}, "notes_on_the_results": {"notes": ["Without the coupling, neither edge is a threefold level that lies clear of the other bands, so no split-off energy is given."]}, "run_times": {"this_property": ["r²SCAN single point, 2 runs (8 atoms): 8 s (36 k-points) and 19 s (144 k-points) on 4 vCPUs (Intel Xeon).", "r²SCAN single point with band energies, 2 runs (8 atoms, 100 k-points): 10 s (bands at 69 k-points) and 19 s (bands at 13 k-points) on 4 vCPUs.", "r²SCAN+SOC single point with band energies (8 atoms, 64 k-points, with a search for the band edges over many further k-points): 7 s on 16 vCPUs (AMD EPYC).", "Together these used 5.6 vCPU-minutes."]}}